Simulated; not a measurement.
{"formula": "MgZnSe2", "space_group": "Pmn2_1", "property": "lattice thermal conductivity", "of": {"temperature_K": 600}, "method": {"name": "the phonons' Boltzmann equation with three-phonon, four-phonon and isotope scattering, and wave-like tunnelling between branches, on forces from r²SCAN+rVV10", "program": "The DFT code, phono3py 4.13 and FourPhonon 1.3, with our own scripts for the force constants", "known_error": "In our tests near 300 K, some in PBEsol, crystals that were too anharmonic for this method or had imaginary modes came out at 0.3 to 4 times the measured value."}, "notes": ["Mg and Zn are ordered here on sites with like surroundings, over which a real sample may mix them at random. The conductivity is the ordered model's. Scattering by disorder is left out, so the disordered alloy's may be several times lower, above all where it mixes unlike masses.", "An element's sites are numbered in the order in which the structure lists them.", "Wavevectors q are in the reciprocal axes of the conventional cell.", "The remaining notes are on the crystal's structure and ground state.", "The gap in r²SCAN+rVV10 is typically 20 to 30% too narrow, by our tests."], "caution": "Some of these results are doubtful; see the notes after them.", "structure": {"cell": {"a": 4.079, "b": 7.131, "c": 6.657}, "sites": [["Mg", "2a", 0, 0.0864, 0], ["Zn", "2a", 0, 0.4209, 0.499], ["Se", "2a", 0, 0.0958, 0.6168], ["Se", "2a", 0, 0.4262, 0.129]], "relaxed_in": "r²SCAN+rVV10", "starting_structure": "a calculated one from the Alexandria database"}, "values": {"conductivity_W_per_m_K": null}, "ground_state": {"method": "r²SCAN+rVV10", "program": "dft", "energy_above_hull_meV_per_atom": 27, "magnetic_order": "none"}, "notes_on_the_results": {"notes": ["The conductivity isn't settled, since in displacements as large as thermal motion's at 600 K the cubic forces are 30.5% of the harmonic ones, and we trust force constants of the lattice at rest only up to 30%. Its phonons' widths are on average 2.4% of their frequencies. The fitted force constants give no imaginary phonon.", "The solution itself came to 5.20 W/(m K), as a mean over directions. That and the figures below may be far off, and count as no values. In our tests, crystals that were too anharmonic mostly came out at 0.4 to 0.9 times their measured conductivities, but CuI at 4 times. The force constants were fitted to the forces in 178 randomly displaced supercells, with Born charges found by perturbation theory with r²SCAN.", "By direction, the solution came to 5.73 W/(m K) along a, 4.63 along b and 5.24 along c.", "The heat capacity is 1.68 MJ/(m³ K). In displacements as large as classical thermal motion's, the cubic forces are 30% of the harmonic ones. The strongest bonds set that figure, which says little of a loosely held atom. Over all the modes, most of which carry little heat, the phonons' widths are on average 2.4% of their frequencies, and would be 1.0% without four-phonon scattering. Four-phonon collisions make 29% of the scattering of those that carry the heat.", "Half of the heat is carried by phonons below 46 cm⁻¹, and nine tenths below 97, in a spectrum that reaches 338 and whose widest gap runs from 224 to 276. Half is carried by free paths of over 38 nm, in modes that hold 1.7% of the heat capacity. Half is carried by phonons that are faster than 2.1 km/s, and half by those that live longer than 19 ps. These medians follow whichever modes still carry the heat, so more scattering can raise them.", "By frequency, in steps of 20 cm⁻¹ from zero, the shares of the heat are 11, 33, 23, 15, 9, 4 and 2%, with 4% above 140. By branch, counted from the lowest at each wavevector, the first 6 carry 23, 24, 22, 6, 4 and 4%, and the other 18 together 18%.", "These are the 8 modes with the largest shares of the heat on this mesh of 1,377 wavevectors, each with its number of equivalent wavevectors, its frequency, speed and lifetime, and their joint share: branch 3 at q = (1/17, 1/9, 1/9), ×8, 40 cm⁻¹, 4.2 km/s, 36 ps, 2.3%; branch 3 at q = (0, 0, 1/9), ×2, 27 cm⁻¹, 4.8 km/s, 78 ps, 2.3%; branch 3 at q = (0, 1/9, 0), ×2, 23 cm⁻¹, 4.4 km/s, 100 ps, 2.2%; branch 3 at q = (0, 1/9, 1/9), ×4, 34 cm⁻¹, 4.4 km/s, 55 ps, 2.1%; branch 3 at q = (1/17, 0, 1/9), ×4, 32 cm⁻¹, 4.3 km/s, 49 ps, 1.8%; branch 3 at q = (1/17, 1/9, 0), ×4, 31 cm⁻¹, 4.2 km/s, 51 ps, 1.8%; branch 3 at q = (1/17, 0, 0), ×2, 22 cm⁻¹, 4.4 km/s, 82 ps, 1.7%; branch 1 at q = (1/17, 1/9, 1/9), ×8, 19 cm⁻¹, 2.1 km/s, 76 ps, 1.2%. The modes nearest Γ also stand for the longer waves that the mesh misses, so their shares, and those of the lowest frequencies, depend on the mesh. The four-phonon rates are sampled at random, so the lifetime and share of a mode that is scattered mostly that way can be far off.", "It would be 48% higher without four-phonon scattering, 2% higher with one isotope of each element, and 2% lower by relaxation times, which treat every collision as resisting the flow. Tunnelling between modes gives 3% of it, or 0.13 W/(m K), which is left out of the shares of the heat above. Our own correction for the longest sound waves, which phono3py's mesh samples poorly, gives 10% of the conductivity. In grains of 100 nm, whose walls scatter every phonon, it is 3.39 W/(m K), or 65% as much. Of the heat in those grains, tunnelling aside, half is carried below 58 cm⁻¹ and nine tenths below 113, and the lowest three branches carry 55%. With the bulk crystal's tunnelling, the conductivity within such a grain is 3.92 W/(m K) along a, 2.95 along b and 3.30 along c. Tunnelling isn't calculated again for the mean values without four-phonon scattering, with one isotope of each element and in grains, but is held at 0.13 W/(m K).", "By the fitted force constants, the lowest optical mode at Γ is 53 cm⁻¹, moving the atoms mostly along a, with 65% of its kinetic energy on Se (44% on Se1 and 20% on Se2), 21% on Zn and 14% on Mg; and the lowest mode of the waves that double the cell, at q = (0, 1/2, 0), is 38 cm⁻¹, moving the atoms mostly along a, with 52% of its kinetic energy on Se (52% on Se2) and 48% on Zn. Under 40 cm⁻¹ the fit can be off by tens of cm⁻¹, and can hide a weak instability.", "A separate calculation of its harmonic spectrum, by frozen waves, found no imaginary mode at its own wavevectors."]}, "run_times": {"this_property": ["Drawing of randomly displaced supercells: 2 s on 4 vCPUs (AMD EPYC).", "r²SCAN+rVV10 single point, 154 runs: from 7 s (32 atoms, 2×2×2 k-mesh) to 45 s (40 atoms, 3×3×3 k-mesh) on 16 vCPUs (AMD EPYC), summing to 34 min.", "r²SCAN+rVV10 single point, 28 runs (24 atoms, 12 k-points): 19 to 35 s each on 4 vCPUs, summing to 11 min.", "r²SCAN DFPT permittivity and Born charges with their ground state (8 atoms, 90 k-points, further k-points of its own for the field's response): 33 s on 16 vCPUs (AMD EPYC).", "phono3py and FourPhonon, phonon Boltzmann transport with three-phonon scattering and randomly sampled four-phonon processes, after a fit of force constants to given forces (8 atoms, 1,377 three-phonon q-points): 3.3 min on 16 vCPUs (AMD EPYC).", "Together these used 11 vCPU-hours."]}}